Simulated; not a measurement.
{"title": "SiH₄(g) + H* → SiH₃* + H₂(g), at a surface Si atom that is rebonded to a step on H-covered Si(001)-2×1 with rebonded SB steps", "sort": "exchange with a surface group", "process": "epitaxy on Si from the vapour, or its doping, pretreatment or contamination", "equation": "SiH₄(g) + H* → SiH₃* + H₂(g)", "surface": "H-covered Si(001)-2×1 with rebonded SB steps: a strip of the top layer, three dimers long, that repeats every eight surface spacings. The steps cross its dimer rows, and the lower terrace's first atoms are bonded to their edges. Each dangling bond bears H. The site is a surface Si atom that is rebonded to a step. In the equation, * marks a group on the surface.", "molecules": ["silane"], "series": [{"series": "exchange with a surface group, as the face changes (reaction: SiH₄(g) + H* → SiH₃* + H₂(g); crystal: Si; cover of the other sites: H)", "what_changes": "the face", "here": "(001)-2×1 with rebonded SB steps, at a surface Si atom that is rebonded to a step"}, {"series": "exchange with a surface group, as the reaction changes (crystal: Si; face: (001)-2×1 with rebonded SB steps; cover of the other sites: H; at a surface Si atom that is rebonded to a step)", "what_changes": "the reaction", "here": "SiH₄(g) + H* → SiH₃* + H₂(g)"}], "method": {"slab": "The slab has 7 atomic layers, and was built at the bulk's r²SCAN+rVV10 lattice constants. Its lowest two layers are held, as is the underside's ending of H. The top's reconstruction and cover were chosen, and weren't tested against others. For this record DFT relaxed all but the 128 held atoms of the slab's 296 (Si₂₀₄H₉₂), in a periodic cell of 15.37 by 30.75 Å at 90° (4.73 nm²) that is 30 Å high.", "dft": "Plane-wave PAW DFT in our DFT code, with a cutoff of 510 eV (around which the plane waves fade out), the single k-point (0.25, 0.25), Gaussian smearing of 0.02 eV and a dipole correction. Each gas is one molecule in a box, at the same cutoff. Structures were converged on r²SCAN+rVV10's own forces, to 0.03 eV/Å unless a doubt says otherwise, by our optimiser, in which a learned potential only chooses the next point. Each energy is then a single point with a search for lower electronic states, magnetic ones included. The values in HSE06-D3(BJ), rev-vdW-DF2, RPBE and ωB97M-V are such single points on r²SCAN+rVV10's structures, and not those methods' own minima or saddles. RPBE has no dispersion term, so can put a state that dispersion binds, as it does a large adsorbed molecule, far too high.", "search": "Paths were searched with the potential PET-MAD (PET-MAD-S 1.6, learned from r²SCAN without spin), with D3(BJ) added. From 2 choices of reacting atoms it relaxed 112 poses with the bonds half made, tried to climb from 21 of them to saddles, and drove the bonds from 10 other starts, and found 13 paths, repeats included. The choices were of these sorts: the two bonds swap partners; the molecule's Si atom gives one of its own H atoms to the leaving group, and takes the surface's. 6 of the lowest paths were then tried in DFT. The record gives one that runs downhill from the gas if there is one, and otherwise the lowest, preferring those without side reactions. Each saddle has a negative curvature in DFT, and was followed down on both sides. A lower path, or another reaction altogether, may exist. Any barrier between the gas and the path's start wasn't searched for in DFT.", "clusters": "A value “on a cluster” is the slab's in ωB97M-V, plus the named method's less ωB97M-V's on H14Si5, which is cut from each structure around the reacting atoms, with H on its 9 cut bonds. A gas is its own cluster. Those runs are our DFT code's, all-electron and scalar-relativistic, with the functionals in x2c-TZVPPall with added diffuse functions, and with no counterpoise correction. CCSD(T) is on restricted Hartree–Fock orbitals, with a frozen core and frozen natural orbitals, in x2c-TZVPPall, and MP2 adds the step to x2c-QZVPPall with diffuse functions, without extrapolating. Whatever the cluster leaves out, such as most of a molecule's binding by dispersion, stays the hybrid's. As a test of the cut, the change from r²SCAN+rVV10 to ωB97M-V in the barrier differs by 0.02 eV between cluster and slab, or 1% of that value.", "zero_point_terms": "They are harmonic, from the vibrations of 10 atoms at and around the reacting bonds, with all the others held. Each is for r²SCAN+rVV10's own states, and needn't suit a method whose value is between others.", "warnings": "The optimiser's points go through the program's interface for dynamics, which can warn of a trajectory's energy whenever the search jumps to an unrelated structure. A real change of electronic state at a given structure shows against its single point, and is then listed as a doubt."}, "known_errors": ["This sort of step hasn't been checked against measurements. Where 17 of our saddles' energies from the gas were set against experiments, mostly for small molecules on silicon and metals, r²SCAN+rVV10 was off by 0.38 eV on average (70% of their mean size), and too low in 16. On the same structures the error was 0.30 eV (55%) in rev-vdW-DF2, 0.28 eV (51%) in RPBE.", "In 94 random steps of this kind, a second search with two to four times the tries found a path more than 0.1 eV lower, or one with no barrier, in 6, where barriers averaged 1.0 eV. Six slower ones hadn't ended, and neither search can find a mechanism that wasn't among its routes.", "On our structures, mostly of non-metals, VASP's single points repeated 133 of r²SCAN+rVV10's barriers to 0.008 eV on average (1% of their mean size), and 159 reaction energies to 0.012 eV (1%). A finer k-mesh moved such values by under 0.01 eV on average (under 1%), and by 0.17 eV at most.", "Energies are electronic ones, extrapolated to no smearing, with no zero-point, thermal or entropy terms and no spin–orbit coupling. They hold for this slab and coverage, and the slab's size wasn't varied for this case."], "reacting_bonds": {"site_and_mechanism": "the molecule's Si atom gives one of its own H atoms to the leaving group, and takes the surface's", "bonds_to_form": ["Si297–Si23", "Si297–H295", "H299–H298"], "bonds_to_break": ["Si297–H298", "Si297–H299", "Si23–H295"]}, "outcome": "One saddle was found on the path.", "values": [{"quantity": "barrier", "definition": "The energy of the saddle less that of the path's start.", "eV": {"r²SCAN+rVV10": 2.28, "CCSD(T) on a cluster": 2.48, "HSE06-D3(BJ)": 2.28, "rev-vdW-DF2": 2.17, "RPBE": 2.26, "ωB97M-V": 2.42}, "agreement": "The slab's 4 methods with dispersion span 0.25 eV, or 11% of r²SCAN+rVV10's value.", "zero_point_term_to_add_eV": {"r²SCAN+rVV10": -0.11}}, {"quantity": "saddle's energy from the gas", "definition": "The energy of the saddle less that of the reactants apart. It's negative where the saddle lies below the gas's level.", "eV": {"r²SCAN+rVV10": 2.08, "CCSD(T) on a cluster": 2.23, "HSE06-D3(BJ)": 2.0, "rev-vdW-DF2": 1.96, "RPBE": 2.39, "ωB97M-V": 2.16}, "agreement": "The slab's 4 methods with dispersion agree on the sign, and span 0.20 eV, or 10% of r²SCAN+rVV10's value. RPBE, without dispersion, has the same sign as r²SCAN+rVV10.", "zero_point_term_to_add_eV": {"r²SCAN+rVV10": -0.08}}, {"quantity": "reverse barrier", "definition": "The energy of the saddle less that of the path's end.", "eV": {"r²SCAN+rVV10": 2.28, "CCSD(T) on a cluster": 2.43, "HSE06-D3(BJ)": 2.34, "rev-vdW-DF2": 2.23, "RPBE": 2.36, "ωB97M-V": 2.31}, "agreement": "The slab's 4 methods with dispersion span 0.11 eV, or 5% of r²SCAN+rVV10's value.", "zero_point_term_to_add_eV": {"r²SCAN+rVV10": -0.01}}, {"quantity": "largest rise", "definition": "Each method's own largest rise from one state to a later one, between the reactants and the products, among the states that it calculated. In r²SCAN+rVV10 it's from the path's start to the saddle.", "eV": {"r²SCAN+rVV10": 2.28, "CCSD(T) on a cluster": 2.48, "HSE06-D3(BJ)": 2.28, "rev-vdW-DF2": 2.17, "RPBE": 2.39, "ωB97M-V": 2.42}, "agreement": "The slab's 4 methods with dispersion span 0.25 eV, or 11% of r²SCAN+rVV10's value.", "zero_point_term_to_add_eV": {"r²SCAN+rVV10": -0.11}}, {"quantity": "adsorption energy", "definition": "The energy of the path's start less that of the reactants apart. It's negative where the gas binds, before it reacts. Only places near the reacting sites were searched.", "eV": {"r²SCAN+rVV10": -0.2, "CCSD(T) on a cluster": -0.26, "HSE06-D3(BJ)": -0.28, "rev-vdW-DF2": -0.2, "RPBE": 0.13, "ωB97M-V": -0.27}, "agreement": "The slab's 4 methods with dispersion agree on the sign, and span 0.08 eV, or 40% of r²SCAN+rVV10's value. RPBE, without dispersion, has the opposite sign to r²SCAN+rVV10.", "zero_point_term_to_add_eV": {"r²SCAN+rVV10": 0.03}}, {"quantity": "reaction energy", "definition": "The energy of the products apart less that of the reactants apart. It's negative where the step releases energy. The surface after was relaxed from this path's end, and may not be in its lowest form.", "eV": {"r²SCAN+rVV10": -0.16, "CCSD(T) on a cluster": -0.13, "HSE06-D3(BJ)": -0.27, "rev-vdW-DF2": -0.21, "RPBE": 0.01, "ωB97M-V": -0.08}, "agreement": "The slab's 4 methods with dispersion agree on the sign, and span 0.19 eV, or 119% of r²SCAN+rVV10's value.", "zero_point_term_to_add_eV": {"r²SCAN+rVV10": -0.1}}, {"quantity": "reaction energy before anything leaves", "definition": "The energy of the path's end less that of the reactants apart.", "eV": {"r²SCAN+rVV10": -0.21, "CCSD(T) on a cluster": -0.2, "HSE06-D3(BJ)": -0.34, "rev-vdW-DF2": -0.27, "RPBE": 0.02, "ωB97M-V": -0.15}, "agreement": "The slab's 4 methods with dispersion agree on the sign, and span 0.19 eV, or 90% of r²SCAN+rVV10's value.", "zero_point_term_to_add_eV": {"r²SCAN+rVV10": -0.07}}, {"quantity": "desorption energy of what leaves", "definition": "The energy of the products apart less that of the path's end. It includes the surface's relaxation afterwards, and no barrier to it was searched for.", "eV": {"r²SCAN+rVV10": 0.05, "CCSD(T) on a cluster": 0.07, "HSE06-D3(BJ)": 0.07, "rev-vdW-DF2": 0.06, "RPBE": -0.02, "ωB97M-V": 0.07}, "agreement": "The slab's 4 methods with dispersion agree on the sign, and span 0.02 eV.", "zero_point_term_to_add_eV": {"r²SCAN+rVV10": -0.03}}], "rate_constants": {"about": "log₁₀ of rates in s⁻¹ over one saddle at one site, by harmonic transition-state theory. Each takes its method's energies, and r²SCAN+rVV10's quantum vibrations of the atoms that the zero-point terms cover, with those under 50 cm⁻¹ raised to that. The spread is that of the methods with dispersion. It isn't the whole error, since tunnelling, other paths, anharmonic motion and the other atoms' entropy are left out. None is given where a barrier is too low for the theory, or from a molecule that the method binds by under 3kT. They haven't been checked against measurements, and aren't rates of growth or etching.", "tables": [{"of": "From the gas over the saddle. It's for a free site and an ideal gas at 1 Torr, and holds while adsorbed molecules mostly desorb again. None is given where they would mostly fill the site.", "rates": [{"celsius": 400, "log10_per_second": {"r²SCAN+rVV10": -10.6, "CCSD(T) on a cluster": -11.8, "HSE06-D3(BJ)": -10.1, "rev-vdW-DF2": -9.8, "RPBE": -13.0, "ωB97M-V": -11.2}, "spread_in_decades": 2.0}, {"celsius": 600, "log10_per_second": {"r²SCAN+rVV10": -7.0, "CCSD(T) on a cluster": -7.8, "HSE06-D3(BJ)": -6.5, "rev-vdW-DF2": -6.3, "RPBE": -8.8, "ωB97M-V": -7.4}, "spread_in_decades": 1.5}, {"celsius": 800, "log10_per_second": {"r²SCAN+rVV10": -4.6, "CCSD(T) on a cluster": -5.3, "HSE06-D3(BJ)": -4.3, "rev-vdW-DF2": -4.1, "RPBE": -6.1, "ωB97M-V": -5.0}, "spread_in_decades": 1.2}, {"celsius": 1000, "log10_per_second": {"r²SCAN+rVV10": -3.0, "CCSD(T) on a cluster": -3.6, "HSE06-D3(BJ)": -2.7, "rev-vdW-DF2": -2.5, "RPBE": -4.2, "ωB97M-V": -3.3}, "spread_in_decades": 1.1}]}, {"of": "From the path's start over the saddle. The molecule can desorb instead, so this doesn't rank gases by how readily they react.", "rates": [{"celsius": 400, "log10_per_second": {"r²SCAN+rVV10": null, "CCSD(T) on a cluster": -4.8, "HSE06-D3(BJ)": -3.4, "rev-vdW-DF2": null, "RPBE": null, "ωB97M-V": -4.4}}, {"celsius": 600, "log10_per_second": {"r²SCAN+rVV10": null, "CCSD(T) on a cluster": null, "HSE06-D3(BJ)": 0.5, "rev-vdW-DF2": null, "RPBE": null, "ωB97M-V": -0.4}}]}]}, "states": {"about": "All of these are r²SCAN+rVV10's, unless a key names another method. An atom's number is its place in the cell, and a bonded neighbour is any atom within about 1.3 times the sum of the covalent radii, which at a saddle can be a mere contact. Energies count from the surface before the step, with any arriving gas far away. An imaginary wavenumber is from DFT's curvature along a direction that the optimiser's model gave, so its size is a lower limit. Stiff vibrations are the harmonic ones above 1300 cm⁻¹, of the atoms around the reacting bonds alone. Bader's charges are left out where their basins were doubtful, and on a slab with covalent bonds between like atoms, where their signs can mislead. Löwdin's are on another scale, and are too positive by the electrons that their orbitals miss, as their mean shows. A slab's gap and edges are those of the whole thin slab at its k-points, surface states and underside included, so they aren't the material's own. Those points omit Γ, so they can overstate even the slab's gap, and serve only to compare states. Where a molecule has no bound empty level, its LUMO is a state of its box. The dipole is the whole cell's, and is positive where its positive end is on top.", "in_order": [{"state": "the surface before the step", "is": "a minimum", "lengths_Å": {"Si23–H295": 1.49}, "stiff_vibrations_per_cm": [2156], "bonded_neighbours_Å": {"Si23": "H295 1.49, Si55 2.38, Si54 2.40, Si27 2.50", "H295": "Si23 1.49"}, "loewdin_charges_e": {"Si23": 0.17, "H295": -0.04, "mean of all atoms": 0.04}, "gap_eV": {"r²SCAN+rVV10": 1.42, "HSE06-D3(BJ)": 1.85}, "band_edges_from_the_vacuum_eV": {"r²SCAN+rVV10": {"highest_filled": -5.29, "lowest_empty": -3.87}, "HSE06-D3(BJ)": {"highest_filled": -5.52, "lowest_empty": -3.67}}, "dipole_e_Å": 0.47}, {"state": "the arriving gas", "is": "a molecule of SiH₄", "lengths_Å": {"H299–H298": 2.42, "Si297–H298": 1.48, "Si297–H299": 1.48}, "stiff_vibrations_per_cm": [2237, 2242, 2243, 2244], "bonded_neighbours_Å": {"Si297": "H300 1.48, H299 1.48, H298 1.48, H301 1.48", "H298": "Si297 1.48", "H299": "Si297 1.48"}, "loewdin_charges_e": {"Si297": 0.56, "H298": -0.08, "H299": -0.08, "mean of all atoms": 0.05}, "homo_lumo_gap_eV": {"r²SCAN+rVV10": 8.81, "HSE06-D3(BJ)": 9.0}}, {"state": "the path's start", "is": "a minimum", "energy_eV": -0.2, "lengths_Å": {"Si297–Si23": 4.09, "Si297–H295": 3.13, "H299–H298": 2.41, "Si297–H298": 1.49, "Si297–H299": 1.48, "Si23–H295": 1.49}, "stiff_vibrations_per_cm": [2151, 2212, 2233, 2239, 2240], "bonded_neighbours_Å": {"Si23": "H295 1.49, Si55 2.39, Si54 2.39, Si27 2.50", "H295": "Si23 1.49", "Si297": "H299 1.48, H300 1.48, H301 1.48, H298 1.49", "H298": "Si297 1.49", "H299": "Si297 1.48"}, "loewdin_charges_e": {"Si23": 0.17, "H295": -0.06, "Si297": 0.54, "H298": -0.11, "H299": -0.07, "mean of all atoms": 0.04}, "gap_eV": {"r²SCAN+rVV10": 1.43, "HSE06-D3(BJ)": 1.86}, "dipole_e_Å": 0.5}, {"state": "the saddle", "is": "a saddle", "energy_eV": 2.08, "lengths_Å": {"Si297–Si23": 3.64, "Si297–H295": 2.89, "H299–H298": 1.14, "Si297–H298": 1.52, "Si297–H299": 1.65, "Si23–H295": 1.5}, "angles_deg": {"H298–Si297–Si23": 142, "H299–Si297–Si23": 175, "H295–Si23–Si297": 49, "H298–Si297–H295": 165, "H299–Si297–H295": 153, "Si23–H295–Si297": 108, "Si297–H298–H299": 75, "Si297–H299–H298": 63}, "imaginary_wavenumber_per_cm": 1068, "stiff_vibrations_per_cm": [1664, 2116, 2128, 2219, 2244], "bonded_neighbours_Å": {"Si23": "H295 1.50, Si55 2.39, Si54 2.39, Si27 2.50", "H295": "Si23 1.50", "Si297": "H300 1.48, H301 1.48, H298 1.52, H299 1.65", "H298": "Si297 1.52", "H299": "Si297 1.65"}, "loewdin_charges_e": {"Si23": 0.16, "H295": -0.06, "Si297": 0.16, "H298": 0.08, "H299": 0.1, "mean of all atoms": 0.04}, "gap_eV": {"r²SCAN+rVV10": 1.43, "HSE06-D3(BJ)": 1.86}, "dipole_e_Å": 0.54}, {"state": "the path's end", "is": "a minimum", "energy_eV": -0.21, "lengths_Å": {"Si297–Si23": 2.34, "Si297–H295": 1.49, "H299–H298": 0.74, "Si297–H298": 6.55, "Si297–H299": 6.44, "Si23–H295": 3.18}, "stiff_vibrations_per_cm": [2196, 2207, 2209, 4400], "bonded_neighbours_Å": {"Si23": "Si297 2.34, Si55 2.39, Si54 2.40, Si27 2.51", "H295": "Si297 1.49", "Si297": "H295 1.49, H300 1.49, H301 1.49, Si23 2.34", "H298": "H299 0.74", "H299": "H298 0.74"}, "loewdin_charges_e": {"Si23": 0.03, "H295": -0.07, "Si297": 0.41, "H298": 0.02, "H299": 0.05, "mean of all atoms": 0.04}, "gap_eV": {"r²SCAN+rVV10": 1.42, "HSE06-D3(BJ)": 1.85}, "dipole_e_Å": 0.47}, {"state": "the surface after the step", "is": "a minimum", "lengths_Å": {"Si297–Si23": 2.33, "Si297–H295": 1.49, "Si23–H295": 3.17}, "stiff_vibrations_per_cm": [2196, 2207, 2208], "bonded_neighbours_Å": {"Si23": "Si297 2.33, Si55 2.39, Si54 2.40, Si27 2.51", "H295": "Si297 1.49", "Si297": "H300 1.49, H295 1.49, H301 1.49, Si23 2.33"}, "loewdin_charges_e": {"Si23": 0.03, "H295": -0.07, "Si297": 0.41, "mean of all atoms": 0.04}, "gap_eV": {"r²SCAN+rVV10": 1.42, "HSE06-D3(BJ)": 1.85}, "band_edges_from_the_vacuum_eV": {"r²SCAN+rVV10": {"highest_filled": -5.29, "lowest_empty": -3.87}, "HSE06-D3(BJ)": {"highest_filled": -5.53, "lowest_empty": -3.67}}, "dipole_e_Å": 0.46}, {"state": "the leaving gas", "is": "a molecule of H₂", "lengths_Å": {"H299–H298": 0.74}, "stiff_vibrations_per_cm": [4431], "bonded_neighbours_Å": {"H298": "H299 0.74", "H299": "H298 0.74"}, "loewdin_charges_e": {"H298": 0.04, "H299": 0.04, "mean of all atoms": 0.04}, "homo_lumo_gap_eV": {"r²SCAN+rVV10": 10.91, "HSE06-D3(BJ)": 11.49}}]}, "structures": {"about": "Positions in Å of the reacting groups and the atoms that hold them, with the vacuum along +z. The slab is periodic in its plane, so two bonded atoms may be printed a cell apart. The minima and saddles are r²SCAN+rVV10's.", "the path's start": "Si23 7.71 10.64 13.73; Si27 7.75 13.13 13.57; Si54 5.76 9.88 12.56; Si55 9.61 9.85 12.53; H295 7.72 10.14 15.14; Si297 9.05 11.84 17.40; H298 9.68 12.29 16.13; H299 9.63 12.62 18.52; H300 7.59 12.08 17.31; H301 9.32 10.40 17.59", "the saddle": "Si23 7.70 10.63 13.72; Si27 7.75 13.13 13.58; Si54 5.76 9.87 12.55; Si55 9.61 9.85 12.53; H295 7.69 10.13 15.13; Si297 9.14 12.05 16.75; H298 10.02 13.20 17.23; H299 9.66 12.67 18.18; H300 7.78 12.26 17.31; H301 9.74 10.79 17.24", "the path's end": "Si23 7.71 10.63 13.74; Si27 7.75 13.14 13.56; Si54 5.77 9.88 12.55; Si55 9.61 9.85 12.52; H295 6.49 10.26 16.65; Si297 7.71 9.81 15.93; H298 13.67 12.48 16.49; H299 13.34 12.71 17.12; H300 8.91 10.29 16.67; H301 7.73 8.32 15.90"}, "run_times": ["relaxations with the learned potential PET-MAD and D3(BJ) (296 atoms): 41 s on 8 vCPUs (AMD EPYC).", "search for the step's paths with the learned potential PET-MAD and D3(BJ) (301 atoms): 11,118 s on 16 vCPUs (AMD EPYC).", "r²SCAN+rVV10 relaxation in our DFT code, with the learned potential PET-MAD choosing the steps, 3 runs (296 to 301 atoms): 210 to 256 s each on 16 vCPUs (AMD EPYC).", "a run of our DFT code that needed more memory, 9 runs (296 to 301 atoms): 165 to 532 s each on 16 vCPUs (AMD EPYC, Intel Xeon).", "r²SCAN+rVV10 single point in our DFT code, with a search for lower electronic states, 6 runs (296 to 301 atoms): 255 to 487 s each on 32 vCPUs (AMD EPYC, Intel Xeon).", "r²SCAN+rVV10 relaxation of a molecule in our DFT code, with the learned potential PET-MAD choosing the steps, 2 runs (2 to 5 atoms): 19 to 26 s each on 8 vCPUs (AMD EPYC).", "r²SCAN+rVV10 single point of a molecule in our DFT code, with a search for lower electronic states, 2 runs (2 to 5 atoms): 20 to 26 s each on 8 vCPUs (AMD EPYC).", "r²SCAN+rVV10 search for saddles and their ends in our DFT code, with the learned potential PET-MAD choosing the steps (301 atoms): 7,701 s on 16 vCPUs (AMD EPYC).", "rev-vdW-DF2 single point of a molecule in our DFT code, with a search for lower electronic states, 2 runs (2 to 5 atoms): 10 to 18 s each on 8 vCPUs (AMD EPYC).", "RPBE single point of a molecule in our DFT code, with a search for lower electronic states, 2 runs (2 to 5 atoms): 6 to 9 s each on 8 vCPUs (AMD EPYC, Intel Xeon).", "HSE06-D3(BJ) single point of a molecule in our DFT code, with a search for lower electronic states, 2 runs (2 to 5 atoms): 15 to 16 s each on 8 vCPUs (AMD EPYC).", "ωB97M-V single point of a molecule in our DFT code, with a search for lower electronic states, 2 runs (2 to 5 atoms): 37 to 51 s each on 8 vCPUs (AMD EPYC, Intel Xeon).", "rev-vdW-DF2 single point in our DFT code, with a search for lower electronic states (296 atoms): 195 s on 32 vCPUs (AMD EPYC).", "RPBE single point in our DFT code, with a search for lower electronic states (296 atoms): 153 s on 32 vCPUs (AMD EPYC).", "HSE06-D3(BJ) single point in our DFT code, with a search for lower electronic states (296 atoms): 46 s on one H200.", "ωB97M-V single point in our DFT code, with a search for lower electronic states (296 atoms): 274 s on one H200.", "rev-vdW-DF2 single points on 4 structures in our DFT code, with a search for lower electronic states (301 atoms): 1,015 s on 32 vCPUs (AMD EPYC).", "RPBE single points on 4 structures in our DFT code, with a search for lower electronic states (301 atoms): 2,142 s on 16 vCPUs (Intel Xeon).", "HSE06-D3(BJ) single points on 4 structures in our DFT code, with a search for lower electronic states (301 atoms): 199 s on one H200.", "ωB97M-V single points on 4 structures in our DFT code, with a search for lower electronic states (301 atoms): 1,229 s on one H200.", "r²SCAN+rVV10 force constants by finite differences in our DFT code, 5 runs (296 to 301 atoms): 1,454 to 3,888 s each on 16 vCPUs (AMD EPYC, Intel Xeon).", "r²SCAN+rVV10 force constants by finite differences in our DFT code, 2 runs (2 to 5 atoms): 38 to 48 s each on 8 vCPUs (AMD EPYC).", "single points of a molecule or a capped cluster in HSE06-D3(BJ), ωB97M-V, r²SCAN+rVV10, in a triple-zeta basis, in our DFT code, 7 runs (2 to 19 atoms): 3 to 18 s each on 8 vCPUs (AMD EPYC, Intel Xeon).", "CCSD(T) of a molecule or a capped cluster in a triple-zeta basis, with MP2 in a quadruple-zeta one, in our DFT code, 7 runs (2 to 19 atoms): 4 to 198 s each on 8 vCPUs (AMD EPYC, Intel Xeon)."]}